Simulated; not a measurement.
{"formula": "NdNbO4", "space_group": "C2/c", "property": "orbital make-up of the electronic states", "method": {"name": "r²SCAN, with Löwdin's projections of the states", "program": "our DFT code", "known_error": "In our tests on 61 crystals, our DFT code and VASP agreed within 0.05 eV on a centre and 1 point on a share nine times in ten, but another choice of orbitals often changes a share by 10 to 60% of itself, and typically moves a centre by 0.1 eV, or by 0.3 for an early metal's d and 0.7 for a metal's p."}, "notes": ["Our DFT code projects the states on free atoms' orbitals, made orthogonal by Löwdin's method, and our own script averages over energy, so counts and shares are approximate.", "A shell's centre is the mean energy of the middle 80% of its filled states, over all its element's atoms, and its marks are the means around their 10% and 90% points. Its count includes its share of the bonds, so a formally empty shell has one too.", "What a shell has below the lowest energy that is counted, as in the 2s bands of N, O and F, is left out, so its count can be short.", "Energies are from the valence-band top, and states are counted down to −12 eV. A shell may have gaps between its marks, so its centre is a mean and needn't be a level. Weight in a distant band can pull a mark far out, and the centre too.", "The shares of the highest filled and the lowest empty state are means over any states that are degenerate with them. Those within 0.3 eV can differ, since a flatter band nearby can outweigh that state.", "The rest of the states lies in shells that aren't named, such as most elements' outer s, or in no orbital, as between the atoms. Most metals' empty p shells aren't projected on, so their neighbours' counts and shares take in part of that weight.", "The d shell of Nd is wide enough to take in part of the neighbours' states, so its weight in the filled states can be too high.", "The remaining notes are on the crystal's structure and ground state.", "Nd is calculated as trivalent, with its 4f electrons held in the core, so their moment and levels are left out. Its PAW file is pslibrary's, regenerated with an added f projector that was set by agreement with VASP.", "The gap in r²SCAN is usually too narrow, but the 4f levels that are left out, above all Pr's and Tb's, can really lie inside a wide gap, and make the real one narrower still."], "structure": {"cell": {"a": 7.303, "b": 11.363, "c": 5.197, "beta": 131.76}, "sites": [["Nd", "4e", 0, 0.1284, 0.25], ["Nb", "4e", 0, 0.608, 0.25], ["O", "8f", 0.1527, 0.2928, 0.6598], ["O", "8f", 0.2421, 0.4665, 0.1852]], "relaxed_in": "r²SCAN", "starting_structure": "a measured one from the Crystallography Open Database"}, "values": {"filled_shells": {"Nd 5d": {"electrons_per_atom": 1.1, "centre_eV": -2.71, "lower_mark_eV": -4.0, "upper_mark_eV": -1.0}, "Nb 4d": {"electrons_per_atom": 2.6, "centre_eV": -3.24, "lower_mark_eV": -4.1, "upper_mark_eV": -1.8}, "O 2p": {"electrons_per_atom": 4.8, "centre_eV": -1.96, "lower_mark_eV": -3.8, "upper_mark_eV": -0.5}}, "shares_within_0.3_eV_of_the_valence_band_top_percent": {"O 2p": 96, "Nd 5d": 1, "Nb 4d": 1, "the rest": 2}, "shares_within_0.3_eV_of_the_conduction_band_bottom_percent": {"Nb 4d": 67, "Nd 5d": 15, "O 2p": 14, "the rest": 4}, "shares_of_the_highest_filled_state_percent": {"O 2p": 98, "the rest": 2}, "shares_of_the_lowest_empty_state_percent": {"Nb 4d": 64, "Nd 5d": 26, "O 2p": 5, "the rest": 5}}, "ground_state": {"method": "r²SCAN", "program": "our DFT code", "energy_above_hull_meV_per_atom": 0, "magnetic_order_without_4f_moments": "none"}, "run_times": {"this_property": ["Our DFT code, r²SCAN single point with density of states (12 atoms, 6×6×6 k-mesh, 12×12×12 k-mesh for the density of states): 27 s on 16 vCPUs (AMD EPYC)."]}}